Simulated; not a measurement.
{"formula": "MoZn2", "space_group": "Fd-3m", "property": "relaxed structure and formation energy", "method": {"name": "r²SCAN", "program": "dft", "known_error": "On alloys and other crystals with few anions or none in our tests, it missed measured formation enthalpies by 0.05 eV per atom and volumes by 1.5% on average. Its competing phases and elements may have used any of our builds. Put on one zero, their energies agreed within 0.13 meV per atom in nine of ten, but about one magnetic run in fifty ended in another state."}, "notes": ["A learned potential took the relaxation's first steps, and DFT finished it. No distortion of lower symmetry was looked for, except any that an order of spins or orbitals brings, so the crystal may be unstable against one.", "The hull is built from a list of measured and predicted phases of these elements, in the same method. Most of those were relaxed by a learned potential and then loosely by DFT, which in a few left the potential's cell as it was.", "In our tests the cohesive energies of 22 transition metals missed by 0.4 eV per atom on average, and a compound carries its elements' errors in proportion.", "The states at the Fermi level are averaged over about 0.1 eV.", "The formation energy is relative to bcc Mo and hcp Zn."], "values": {"formation_energy_eV_per_atom": -0.02, "energy_above_hull_meV_per_atom": 49, "cohesive_energy_eV_per_atom": 2.88, "band_gap_eV": 0.0, "states_at_fermi_level_per_eV_per_atom": 0.33, "unenhanced_sommerfeld_coefficient_mJ_per_K2_per_mol_of_atoms": 0.77, "density_g_per_cm3": 9.17, "volume_Å3_per_atom": 13.68, "magnetic_order": "none", "dimensions_of_bonding": 3, "is_polar": false, "nearest_neighbours_Å": {"Zn–Zn": 2.44, "Mo–Zn": 2.86}, "neighbours": {"Mo": "12 Zn at 2.86 Å and 4 Mo at 2.99 Å", "Zn": "6 Zn at 2.44 Å and 6 Mo at 2.86 Å [icosahedron]"}, "lowest_mixture_of_other_formulas": [{"formula": "MoZn3", "space_group": "Pm-3m", "share_of_atoms": 0.889, "formation_energy_eV_per_atom": -0.078, "structure_is_from": "OQMD"}, {"formula": "Mo", "share_of_atoms": 0.111}], "energy_above_that_mixture_meV_per_atom": 49}, "structure": {"origin_choice": 2, "cell": {"a": 6.899}, "sites": [["Mo", "8a", 0.125, 0.125, 0.125], ["Zn", "16d", 0.5, 0.5, 0.5]], "relaxed_in": "r²SCAN", "before_relaxation": {"source": "a calculated one from the Open Quantum Materials Database", "space_group": "Fd-3m", "origin_choice": 2, "cell": {"a": 6.954}, "sites": [["Mo", "8a", 0.125, 0.125, 0.125], ["Zn", "16d", 0.5, 0.5, 0.5]]}}, "notes_on_the_results": {"notes": ["Another structure of this formula, one built by analogy with a form of MoBe₂, in space group P6_3/mmc, lies 10 meV per atom below the crystal. That structure has a formation energy of −0.031 eV per atom and 13.7 Å³ per atom, and is listed with 12 atoms in its primitive cell. On its own mesh of k-points, that structure's gap is zero in r²SCAN.", "No lower state came from starting with parallel spins."]}, "run_times": {"relaxation_and_ground_state": ["The learned potential PET-MAD, first guess at the structure, which DFT may not use (6 atoms): 12 s on 4 vCPUs (AMD EPYC).", "r²SCAN single point, 5 runs (6 atoms): from 5 s (5×5×5 k-mesh, spin-polarised) to 6 s (7×7×7 k-mesh, spin-polarised, light settings) on 4 vCPUs (AMD EPYC), summing to 28 s.", "r²SCAN relaxation, 2 runs (6 atoms, 2 steps): 4 s (6×6×6 k-mesh) and 7 s (8×8×8 k-mesh) on 4 vCPUs (AMD EPYC).", "r²SCAN single point with band energies (6 atoms, 8×8×8 k-mesh, bands at 108 k-points): 8 s on 4 vCPUs (AMD EPYC).", "Together these used 3.9 vCPU-minutes."]}}